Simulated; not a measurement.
{"material": "amorphous La₀.₆Y₀.₄O₁.₅ on GaN", "family": "amorphous insulators on GaN and silicon carbide", "design": {"channel": "GaN", "host": "La", "guest": "Y", "share": 0.4, "nitrogen": 0}, "what": "one periodic stack of amorphous La₀.₆Y₀.₄O₁.₅ and GaN(0001), with two interfaces", "formula": "Ga120La24Y16H18N120O69", "method": "Quenched from the melt with the learned potential PET-MAD, and partly relaxed in r²SCAN with the channel's inner planes held. The barriers use this stack's line-up, HSE06 edges for the channel, and dielectric-dependent PBE0 edges for the vibrating glass. The channel is two mirrored halves, whose backs are capped with hydrogen and face each other across a gap.", "check_against_measurements": {"summary": "Barriers for holes were compared with 18 photoemission values from three groups, mostly of simple oxides on GaN. A change of insulator within one group's values was 0.63 eV off, against 1.03 eV for predicting no change, but among the metal oxides alone it was hardly better than predicting no change. Barriers for electrons failed the same check (1.6 eV off, no better than no change), and oxynitrides, the interface's own dipole and the other properties are unchecked.", "properties": {"barrier for holes": {"bar": "missed, with an error in a change of 0.63 eV, where 0.5 was allowed and predicting no change gives 1.03", "least_change_taken_as_resolved": "0.65 eV"}}, "failed": {"barrier for electrons": "an error in a change of 1.63 eV, against a bar of 0.50 and 1.60 for predicting no change"}}, "known_limit": "Against 12 measured cases on GaN and SiC, ten of this method's conduction edges were within about 0.8 eV, as often high as low. MgO's was about 3 eV too low, and that of an oxide of Al and Ti 1.5 eV too high. So a change in the barrier for electrons between insulators was no better than predicting none.", "caveats": ["By our own rule, a cell is partly crystallised if its cations' strongest Bragg peak is over half a perfect crystal's. Glassy ones have 0.15 to 0.4 of it, and some lie between.", "The hybrid's gaps of these glasses can miss those of real films by about 2 eV either way. Silica's is 9.9 eV against a measured 8.9 (Afanas'ev and Stesmans, 2000), and MgO's barriers on GaN are 2.3 eV for holes and 0.1 for electrons, against a measured 1.2 and 2.8 (Supardan and colleagues, 2019)."], "against_photoemission": "This very pair wasn't compared. In the check's La₂O₃ on GaN, the barrier for holes is 0.97 eV below one group's measured value. This design may miss by another amount.", "quench_ps": 13.8, "partly_crystallised": false, "strongest_bragg_peak_of_the_cations": 0.382, "barriers_ev": {"electrons": 1.936, "holes": 0.208}, "r2scan_gap_at_one_k_point_ev": 2.074, "largest_force_left_ev_angstrom": 0.131, "structure_from_learned_potential": {"lattice_angstrom": [[9.567, 5.524, 0.0], [-9.567, 5.524, 0.0], [0.0, 0.0, 47.806]], "sites_fractional": [["Ga", 0.9941, 0.5014, 0.5889], ["Ga", 0.1634, 0.8321, 0.5801], ["Ga", 0.9969, 0.9962, 0.587], ["Ga", 0.1646, 0.332, 0.5886], ["Ga", 0.333, 0.6642, 0.5873], ["Ga", 0.3287, 0.171, 0.5869], ["Ga", 0.5009, 0.4987, 0.5739], ["Ga", 0.6612, 0.8353, 0.5894], ["Ga", 0.4939, 0.9955, 0.5881], ["Ga", 0.668, 0.3251, 0.5895], ["Ga", 0.8178, 0.6547, 0.5883], ["Ga", 0.8388, 0.1685, 0.5889], ["N", 0.1661, 0.6654, 0.5739], ["N", 0.3293, 0.0028, 0.5733], ["N", 0.1608, 0.1652, 0.5733], ["N", 0.3306, 0.4969, 0.5723], ["N", 0.4963, 0.8314, 0.5737], ["N", 0.503, 0.3304, 0.5728], ["N", 0.6645, 0.6724, 0.5721], ["N", 0.83, 0.9964, 0.5743], ["N", 0.6653, 0.1594, 0.5745], ["N", 0.8266, 0.4952, 0.5739], ["N", 0.9905, 0.8231, 0.5739], ["N", 0.0027, 0.3395, 0.5742], ["Ga", 0.166, 0.6644, 0.5323], ["Ga", 0.3348, 0.0015, 0.532], ["Ga", 0.1656, 0.1669, 0.5327], ["Ga", 0.3289, 0.4993, 0.5312], ["Ga", 0.5004, 0.8335, 0.5331], ["Ga", 0.5012, 0.329, 0.5314], ["Ga", 0.6706, 0.672, 0.5312], ["Ga", 0.8325, 0.0001, 0.5334], ["Ga", 0.6674, 0.1656, 0.5336], ["Ga", 0.8324, 0.4989, 0.5332], ["Ga", 0.9973, 0.8323, 0.5322], ["Ga", 0.9998, 0.3338, 0.5334], ["N", 0.0, 0.5, 0.5192], ["N", 0.1667, 0.8333, 0.5192], ["N", 0.0, 0.0, 0.5192], ["N", 0.1667, 0.3333, 0.5192], ["N", 0.3333, 0.6667, 0.5192], ["N", 0.3333, 0.1667, 0.5192], ["N", 0.5, 0.5, 0.5192], ["N", 0.6667, 0.8333, 0.5192], ["N", 0.5, 0.0, 0.5192], ["N", 0.6667, 0.3333, 0.5192], ["N", 0.8333, 0.6667, 0.5192], ["N", 0.8333, 0.1667, 0.5192], ["Ga", 0.0, 0.5, 0.4782], ["Ga", 0.1667, 0.8333, 0.4782], ["Ga", 0.0, 0.0, 0.4782], ["Ga", 0.1667, 0.3333, 0.4782], ["Ga", 0.3333, 0.6667, 0.4782], ["Ga", 0.3333, 0.1667, 0.4782], ["Ga", 0.5, 0.5, 0.4782], ["Ga", 0.6667, 0.8333, 0.4782], ["Ga", 0.5, 0.0, 0.4782], ["Ga", 0.6667, 0.3333, 0.4782], ["Ga", 0.8333, 0.6667, 0.4782], ["Ga", 0.8333, 0.1667, 0.4782], ["N", 0.1667, 0.6667, 0.4649], ["N", 0.3333, 1.0, 0.4649], ["N", 0.1667, 0.1667, 0.4649], ["N", 0.3333, 0.5, 0.4649], ["N", 0.5, 0.8333, 0.4649], ["N", 0.5, 0.3333, 0.4649], ["N", 0.6667, 0.6667, 0.4649], ["N", 0.8333, 1.0, 0.4649], ["N", 0.6667, 0.1667, 0.4649], ["N", 0.8333, 0.5, 0.4649], ["N", 0.0, 0.8333, 0.4649], ["N", 1.0, 0.3333, 0.4649], ["Ga", 0.1667, 0.6667, 0.4239], ["Ga", 0.3333, 1.0, 0.4239], ["Ga", 0.1667, 0.1667, 0.4239], ["Ga", 0.3333, 0.5, 0.4239], ["Ga", 0.5, 0.8333, 0.4239], ["Ga", 0.5, 0.3333, 0.4239], ["Ga", 0.6667, 0.6667, 0.4239], ["Ga", 0.8333, 1.0, 0.4239], ["Ga", 0.6667, 0.1667, 0.4239], ["Ga", 0.8333, 0.5, 0.4239], ["Ga", 0.0, 0.8333, 0.4239], ["Ga", 1.0, 0.3333, 0.4239], ["N", 0.0, 0.5, 0.4105], ["N", 0.1667, 0.8333, 0.4105], ["N", 0.0, 0.0, 0.4105], ["N", 0.1667, 0.3333, 0.4105], ["N", 0.3333, 0.6667, 0.4105], ["N", 0.3333, 0.1667, 0.4105], ["N", 0.5, 0.5, 0.4105], ["N", 0.6667, 0.8333, 0.4105], ["N", 0.5, 0.0, 0.4105], ["N", 0.6667, 0.3333, 0.4105], ["N", 0.8333, 0.6667, 0.4105], ["N", 0.8333, 0.1667, 0.4105], ["Ga", 0.0, 0.5, 0.3696], ["Ga", 0.1667, 0.8333, 0.3696], ["Ga", 0.0, 0.0, 0.3696], ["Ga", 0.1667, 0.3333, 0.3696], ["Ga", 0.3333, 0.6667, 0.3696], ["Ga", 0.3333, 0.1667, 0.3696], ["Ga", 0.5, 0.5, 0.3696], ["Ga", 0.6667, 0.8333, 0.3696], ["Ga", 0.5, 0.0, 0.3696], ["Ga", 0.6667, 0.3333, 0.3696], ["Ga", 0.8333, 0.6667, 0.3696], ["Ga", 0.8333, 0.1667, 0.3696], ["N", 0.1667, 0.6667, 0.3562], ["N", 0.3333, 1.0, 0.3562], ["N", 0.1667, 0.1667, 0.3562], ["N", 0.3333, 0.5, 0.3562], ["N", 0.5, 0.8333, 0.3562], ["N", 0.5, 0.3333, 0.3562], ["N", 0.6667, 0.6667, 0.3562], ["N", 0.8333, 1.0, 0.3562], ["N", 0.6667, 0.1667, 0.3562], ["N", 0.8333, 0.5, 0.3562], ["N", 0.0, 0.8333, 0.3562], ["N", 1.0, 0.3333, 0.3562], ["H", 0.3333, 1.0, 0.3349], ["H", 0.1667, 0.1667, 0.3349], ["H", 0.3333, 0.5, 0.3349], ["H", 0.5, 0.8333, 0.3349], ["H", 0.6667, 0.6667, 0.3349], ["H", 0.6667, 0.1667, 0.3349], ["H", 0.8333, 0.5, 0.3349], ["H", 0.0, 0.8333, 0.3349], ["H", 1.0, 0.3333, 0.3349], ["Ga", 0.0089, 0.5034, 0.9995], ["Ga", 0.169, 0.8362, 0.9991], ["Ga", 0.9993, 0.0086, 0.9993], ["Ga", 0.1699, 0.3319, 0.0108], ["Ga", 0.335, 0.6614, 0.9973], ["Ga", 0.3333, 0.1663, 0.0001], ["Ga", 0.5048, 0.4997, 0.0076], ["Ga", 0.6684, 0.8335, 0.9957], ["Ga", 0.501, 0.0035, 0.9977], ["Ga", 0.6761, 0.3357, 0.0007], ["Ga", 0.8402, 0.6705, 0.9979], ["Ga", 0.8313, 0.1652, 0.9993], ["N", 0.173, 0.6697, 0.0129], ["N", 0.3359, 0.002, 0.0132], ["N", 0.1697, 0.1653, 0.0156], ["N", 0.3381, 0.5003, 0.0151], ["N", 0.5012, 0.8325, 0.0106], ["N", 0.5042, 0.3325, 0.0136], ["N", 0.6709, 0.6692, 0.012], ["N", 0.8291, 0.9977, 0.0129], ["N", 0.6676, 0.1666, 0.0137], ["N", 0.8415, 0.5054, 0.0131], ["N", 0.0014, 0.8395, 0.0122], ["N", 0.0018, 0.3327, 0.0139], ["Ga", 0.1678, 0.6677, 0.0537], ["Ga", 0.3341, 0.9993, 0.0539], ["Ga", 0.1667, 0.163, 0.0561], ["Ga", 0.335, 0.5032, 0.0566], ["Ga", 0.5009, 0.8341, 0.0526], ["Ga", 0.5005, 0.331, 0.0551], ["Ga", 0.6705, 0.6706, 0.0544], ["Ga", 0.8324, 0.9994, 0.0537], ["Ga", 0.666, 0.1656, 0.0542], ["Ga", 0.8346, 0.5014, 0.054], ["Ga", 0.0007, 0.8342, 0.0535], ["Ga", 0.9966, 0.3331, 0.0554], ["N", 0.0, 0.5, 0.0677], ["N", 0.1667, 0.8333, 0.0677], ["N", 0.0, 0.0, 0.0677], ["N", 0.1667, 0.3333, 0.0677], ["N", 0.3333, 0.6667, 0.0677], ["N", 0.3333, 0.1667, 0.0677], ["N", 0.5, 0.5, 0.0677], ["N", 0.6667, 0.8333, 0.0677], ["N", 0.5, 0.0, 0.0677], ["N", 0.6667, 0.3333, 0.0677], ["N", 0.8333, 0.6667, 0.0677], ["N", 0.8333, 0.1667, 0.0677], ["Ga", 0.0, 0.5, 0.1087], ["Ga", 0.1667, 0.8333, 0.1087], ["Ga", 0.0, 0.0, 0.1087], ["Ga", 0.1667, 0.3333, 0.1087], ["Ga", 0.3333, 0.6667, 0.1087], ["Ga", 0.3333, 0.1667, 0.1087], ["Ga", 0.5, 0.5, 0.1087], ["Ga", 0.6667, 0.8333, 0.1087], ["Ga", 0.5, 0.0, 0.1087], ["Ga", 0.6667, 0.3333, 0.1087], ["Ga", 0.8333, 0.6667, 0.1087], ["Ga", 0.8333, 0.1667, 0.1087], ["N", 0.1667, 0.6667, 0.122], ["N", 0.3333, 1.0, 0.122], ["N", 0.1667, 0.1667, 0.122], ["N", 0.3333, 0.5, 0.122], ["N", 0.5, 0.8333, 0.122], ["N", 0.5, 0.3333, 0.122], ["N", 0.6667, 0.6667, 0.122], ["N", 0.8333, 1.0, 0.122], ["N", 0.6667, 0.1667, 0.122], ["N", 0.8333, 0.5, 0.122], ["N", 0.0, 0.8333, 0.122], ["N", 1.0, 0.3333, 0.122], ["Ga", 0.1667, 0.6667, 0.163], ["Ga", 0.3333, 1.0, 0.163], ["Ga", 0.1667, 0.1667, 0.163], ["Ga", 0.3333, 0.5, 0.163], ["Ga", 0.5, 0.8333, 0.163], ["Ga", 0.5, 0.3333, 0.163], ["Ga", 0.6667, 0.6667, 0.163], ["Ga", 0.8333, 1.0, 0.163], ["Ga", 0.6667, 0.1667, 0.163], ["Ga", 0.8333, 0.5, 0.163], ["Ga", 0.0, 0.8333, 0.163], ["Ga", 1.0, 0.3333, 0.163], ["N", 0.0, 0.5, 0.1764], ["N", 0.1667, 0.8333, 0.1764], ["N", 0.0, 0.0, 0.1764], ["N", 0.1667, 0.3333, 0.1764], ["N", 0.3333, 0.6667, 0.1764], ["N", 0.3333, 0.1667, 0.1764], ["N", 0.5, 0.5, 0.1764], ["N", 0.6667, 0.8333, 0.1764], ["N", 0.5, 0.0, 0.1764], ["N", 0.6667, 0.3333, 0.1764], ["N", 0.8333, 0.6667, 0.1764], ["N", 0.8333, 0.1667, 0.1764], ["Ga", 0.0, 0.5, 0.2173], ["Ga", 0.1667, 0.8333, 0.2173], ["Ga", 0.0, 0.0, 0.2173], ["Ga", 0.1667, 0.3333, 0.2173], ["Ga", 0.3333, 0.6667, 0.2173], ["Ga", 0.3333, 0.1667, 0.2173], ["Ga", 0.5, 0.5, 0.2173], ["Ga", 0.6667, 0.8333, 0.2173], ["Ga", 0.5, 0.0, 0.2173], ["Ga", 0.6667, 0.3333, 0.2173], ["Ga", 0.8333, 0.6667, 0.2173], ["Ga", 0.8333, 0.1667, 0.2173], ["N", 0.1667, 0.6667, 0.2307], ["N", 0.3333, 1.0, 0.2307], ["N", 0.1667, 0.1667, 0.2307], ["N", 0.3333, 0.5, 0.2307], ["N", 0.5, 0.8333, 0.2307], ["N", 0.5, 0.3333, 0.2307], ["N", 0.6667, 0.6667, 0.2307], ["N", 0.8333, 1.0, 0.2307], ["N", 0.6667, 0.1667, 0.2307], ["N", 0.8333, 0.5, 0.2307], ["N", 0.0, 0.8333, 0.2307], ["N", 1.0, 0.3333, 0.2307], ["H", 0.3333, 1.0, 0.252], ["H", 0.1667, 0.1667, 0.252], ["H", 0.3333, 0.5, 0.252], ["H", 0.5, 0.8333, 0.252], ["H", 0.6667, 0.6667, 0.252], ["H", 0.6667, 0.1667, 0.252], ["H", 0.8333, 0.5, 0.252], ["H", 0.0, 0.8333, 0.252], ["H", 1.0, 0.3333, 0.252], ["O", 0.0219, 0.077, 0.9635], ["O", 0.8518, 0.3565, 0.7866], ["La", 0.1253, 0.4771, 0.6559], ["O", 0.0673, 0.3977, 0.7422], ["Y", 0.4536, 0.8072, 0.6548], ["O", 0.9252, 0.8703, 0.903], ["O", 0.8432, 0.6685, 0.9592], ["O", 0.5532, 0.3829, 0.666], ["O", 0.9147, 0.0234, 0.6769], ["O", 0.2661, 0.8632, 0.8435], ["O", 0.2549, 0.9345, 0.9008], ["La", 0.5331, 0.4481, 0.7109], ["O", 0.9681, 0.7574, 0.7818], ["O", 0.337, 0.6388, 0.6249], ["Y", 0.8921, 0.5717, 0.8085], ["Y", 0.6828, 0.7731, 0.8462], ["O", 0.7442, 0.6204, 0.6244], ["Y", 0.0404, 0.4624, 0.8727], ["O", 0.342, 0.2084, 0.624], ["La", 0.9656, 0.9492, 0.8023], ["O", 0.6692, 0.2986, 0.6273], ["O", 0.1033, 0.0214, 0.8464], ["La", 0.6551, 0.876, 0.753], ["O", 0.7602, 0.5256, 0.7122], ["O", 0.8305, 0.0113, 0.8426], ["O", 0.258, 0.0619, 0.6746], ["La", 0.1882, 0.7961, 0.7691], ["O", 0.538, 0.2509, 0.7397], ["O", 0.8924, 0.3846, 0.6797], ["La", 0.6733, 0.0156, 0.9315], ["O", 0.5987, 0.0546, 0.775], ["La", 0.2752, 0.1638, 0.7571], ["Y", 0.8691, 0.5097, 0.9377], ["La", 0.297, 0.5589, 0.7322], ["O", 0.3043, 0.537, 0.7836], ["O", 0.9475, 0.288, 0.9023], ["Y", 0.0682, 0.3743, 0.7913], ["La", 0.8715, 0.4065, 0.729], ["O", 0.6079, 0.67, 0.8871], ["Y", 0.6785, 0.0412, 0.8177], ["O", 0.2683, 0.9691, 0.7333], ["La", 0.0674, 0.3024, 0.9437], ["O", 0.2534, 0.7014, 0.6787], ["O", 0.8918, 0.5059, 0.8519], ["La", 0.3252, 0.6769, 0.8262], ["O", 0.3269, 0.1838, 0.9624], ["O", 0.5415, 0.0212, 0.6783], ["O", 0.889, 0.1835, 0.6253], ["La", 0.0451, 0.7932, 0.8694], ["O", 0.7844, 0.1416, 0.7205], ["O", 0.1791, 0.2338, 0.9097], ["O", 0.1067, 0.6042, 0.8025], ["Y", 0.6214, 0.271, 0.7839], ["La", 0.4015, 0.4779, 0.8784], ["La", 0.5074, 0.2296, 0.9342], ["O", 0.4512, 0.9686, 0.6253], ["O", 0.4261, 0.2831, 0.7947], ["La", 0.1322, 0.0031, 0.9334], ["O", 0.4726, 0.8465, 0.9095], ["O", 0.8394, 0.1807, 0.9613], ["O", 0.3204, 0.6071, 0.9611], ["Y", 0.7351, 0.7157, 0.9249], ["O", 0.0734, 0.3327, 0.8391], ["O", 0.6813, 0.8293, 0.9569], ["La", 0.1406, 0.8241, 0.6923], ["O", 0.0251, 0.4919, 0.9615], ["Y", 0.8392, 0.8352, 0.6504], ["O", 0.061, 0.1709, 0.7758], ["La", 0.472, 0.5005, 0.6379], ["O", 0.2082, 0.0004, 0.7913], ["O", 0.0312, 0.6687, 0.7329], ["O", 0.4053, 0.7955, 0.7425], ["Y", 0.4374, 0.9487, 0.8765], ["La", 0.5036, 0.0364, 0.7265], ["Y", 0.1415, 0.1528, 0.6537], ["O", 0.5335, 0.8728, 0.8433], ["O", 0.1714, 0.8447, 0.9611], ["La", 0.9934, 0.1516, 0.724], ["O", 0.0105, 0.9745, 0.6244], ["La", 0.018, 0.1432, 0.8706], ["O", 0.1378, 0.3026, 0.6854], ["Y", 0.4928, 0.5067, 0.7868], ["O", 0.6814, 0.4691, 0.9117], ["O", 0.6867, 0.3473, 0.9627], ["Y", 0.8293, 0.6883, 0.7459], ["Y", 0.4619, 0.1492, 0.6511], ["O", 0.7039, 0.5067, 0.7811], ["O", 0.9292, 0.7235, 0.6702], ["O", 0.5106, 0.0285, 0.9593], ["La", 0.7879, 0.144, 0.6664], ["O", 0.0371, 0.6161, 0.9046], ["O", 0.5972, 0.6434, 0.7464], ["Y", 0.8029, 0.4972, 0.6555], ["O", 0.2666, 0.5856, 0.8713], ["O", 0.6477, 0.8255, 0.6286], ["La", 0.3303, 0.1106, 0.8319], ["O", 0.4783, 0.6078, 0.6766], ["O", 0.2043, 0.3505, 0.6264], ["La", 0.6673, 0.3488, 0.8688], ["O", 0.986, 0.5291, 0.6263], ["O", 0.589, 0.1785, 0.8302], ["O", 0.8597, 0.7397, 0.8353], ["O", 0.8792, 0.9086, 0.7426], ["O", 0.4877, 0.5804, 0.8317], ["O", 0.353, 0.3874, 0.7427], ["La", 0.2578, 0.7355, 0.9324], ["O", 0.5976, 0.1478, 0.8974], ["O", 0.7012, 0.8585, 0.7974], ["O", 0.4428, 0.303, 0.865]]}, "structure_after_r2scan": {"lattice_angstrom": [[9.567, 5.524, 0.0], [-9.567, 5.524, 0.0], [0.0, 0.0, 47.806]], "sites_fractional": [["Ga", 0.9939, 0.5012, 0.5893], ["Ga", 0.1634, 0.8321, 0.5813], ["Ga", 0.997, 0.996, 0.5873], ["Ga", 0.1646, 0.3317, 0.5889], ["Ga", 0.3328, 0.6643, 0.5877], ["Ga", 0.3284, 0.1702, 0.5871], ["Ga", 0.5009, 0.4983, 0.575], ["Ga", 0.6612, 0.8353, 0.5899], ["Ga", 0.4934, 0.995, 0.5884], ["Ga", 0.6684, 0.3246, 0.59], ["Ga", 0.8183, 0.6543, 0.5886], ["Ga", 0.8392, 0.168, 0.5894], ["N", 0.1659, 0.6655, 0.5741], ["N", 0.329, 0.0024, 0.5734], ["N", 0.1608, 0.165, 0.5734], ["N", 0.3308, 0.497, 0.5725], ["N", 0.4965, 0.8312, 0.5739], ["N", 0.5031, 0.3302, 0.573], ["N", 0.6645, 0.6719, 0.5725], ["N", 0.8302, 0.996, 0.5745], ["N", 0.6655, 0.159, 0.5747], ["N", 0.8266, 0.4948, 0.574], ["N", 0.9908, 0.823, 0.5741], ["N", 0.0027, 0.3393, 0.5744], ["Ga", 0.166, 0.6645, 0.5327], ["Ga", 0.3346, 0.0014, 0.5324], ["Ga", 0.1654, 0.1669, 0.5331], ["Ga", 0.329, 0.4993, 0.5317], ["Ga", 0.5005, 0.8336, 0.5334], ["Ga", 0.5013, 0.3291, 0.5319], ["Ga", 0.6705, 0.672, 0.5317], ["Ga", 0.8324, 0.0001, 0.5338], ["Ga", 0.6674, 0.1654, 0.5339], ["Ga", 0.8323, 0.4988, 0.5336], ["Ga", 0.9973, 0.8322, 0.5326], ["Ga", 0.9999, 0.3339, 0.5338], ["N", 0.0, 0.5, 0.5192], ["N", 0.1667, 0.8333, 0.5192], ["N", 0.0, 0.0, 0.5192], ["N", 0.1667, 0.3333, 0.5192], ["N", 0.3333, 0.6667, 0.5192], ["N", 0.3333, 0.1667, 0.5192], ["N", 0.5, 0.5, 0.5192], ["N", 0.6667, 0.8333, 0.5192], ["N", 0.5, 0.0, 0.5192], ["N", 0.6667, 0.3333, 0.5192], ["N", 0.8333, 0.6667, 0.5192], ["N", 0.8333, 0.1667, 0.5192], ["Ga", 0.0, 0.5, 0.4782], ["Ga", 0.1667, 0.8333, 0.4782], ["Ga", 0.0, 0.0, 0.4782], ["Ga", 0.1667, 0.3333, 0.4782], ["Ga", 0.3333, 0.6667, 0.4782], ["Ga", 0.3333, 0.1667, 0.4782], ["Ga", 0.5, 0.5, 0.4782], ["Ga", 0.6667, 0.8333, 0.4782], ["Ga", 0.5, 0.0, 0.4782], ["Ga", 0.6667, 0.3333, 0.4782], ["Ga", 0.8333, 0.6667, 0.4782], ["Ga", 0.8333, 0.1667, 0.4782], ["N", 0.1667, 0.6667, 0.4649], ["N", 0.3333, 1.0, 0.4649], ["N", 0.1667, 0.1667, 0.4649], ["N", 0.3333, 0.5, 0.4649], ["N", 0.5, 0.8333, 0.4649], ["N", 0.5, 0.3333, 0.4649], ["N", 0.6667, 0.6667, 0.4649], ["N", 0.8333, 1.0, 0.4649], ["N", 0.6667, 0.1667, 0.4649], ["N", 0.8333, 0.5, 0.4649], ["N", 0.0, 0.8333, 0.4649], ["N", 1.0, 0.3333, 0.4649], ["Ga", 0.1667, 0.6667, 0.4239], ["Ga", 0.3333, 1.0, 0.4239], ["Ga", 0.1667, 0.1667, 0.4239], ["Ga", 0.3333, 0.5, 0.4239], ["Ga", 0.5, 0.8333, 0.4239], ["Ga", 0.5, 0.3333, 0.4239], ["Ga", 0.6667, 0.6667, 0.4239], ["Ga", 0.8333, 1.0, 0.4239], ["Ga", 0.6667, 0.1667, 0.4239], ["Ga", 0.8333, 0.5, 0.4239], ["Ga", 0.0, 0.8333, 0.4239], ["Ga", 1.0, 0.3333, 0.4239], ["N", 0.0, 0.5, 0.4105], ["N", 0.1667, 0.8333, 0.4105], ["N", 0.0, 0.0, 0.4105], ["N", 0.1667, 0.3333, 0.4105], ["N", 0.3333, 0.6667, 0.4105], ["N", 0.3333, 0.1667, 0.4105], ["N", 0.5, 0.5, 0.4105], ["N", 0.6667, 0.8333, 0.4105], ["N", 0.5, 0.0, 0.4105], ["N", 0.6667, 0.3333, 0.4105], ["N", 0.8333, 0.6667, 0.4105], ["N", 0.8333, 0.1667, 0.4105], ["Ga", 0.0, 0.5, 0.3696], ["Ga", 0.1667, 0.8333, 0.3696], ["Ga", 0.0, 0.0, 0.3696], ["Ga", 0.1667, 0.3333, 0.3696], ["Ga", 0.3333, 0.6667, 0.3696], ["Ga", 0.3333, 0.1667, 0.3696], ["Ga", 0.5, 0.5, 0.3696], ["Ga", 0.6667, 0.8333, 0.3696], ["Ga", 0.5, 0.0, 0.3696], ["Ga", 0.6667, 0.3333, 0.3696], ["Ga", 0.8333, 0.6667, 0.3696], ["Ga", 0.8333, 0.1667, 0.3696], ["N", 0.1667, 0.6667, 0.3562], ["N", 0.3333, 1.0, 0.3562], ["N", 0.1667, 0.1667, 0.3562], ["N", 0.3333, 0.5, 0.3562], ["N", 0.5, 0.8333, 0.3562], ["N", 0.5, 0.3333, 0.3562], ["N", 0.6667, 0.6667, 0.3562], ["N", 0.8333, 1.0, 0.3562], ["N", 0.6667, 0.1667, 0.3562], ["N", 0.8333, 0.5, 0.3562], ["N", 0.0, 0.8333, 0.3562], ["N", 1.0, 0.3333, 0.3562], ["H", 0.3333, 1.0, 0.3349], ["H", 0.1667, 0.1667, 0.3349], ["H", 0.3333, 0.5, 0.3349], ["H", 0.5, 0.8333, 0.3349], ["H", 0.6667, 0.6667, 0.3349], ["H", 0.6667, 0.1667, 0.3349], ["H", 0.8333, 0.5, 0.3349], ["H", 0.0, 0.8333, 0.3349], ["H", 1.0, 0.3333, 0.3349], ["Ga", 0.0087, 0.504, 0.9991], ["Ga", 0.1689, 0.8369, 0.9988], ["Ga", 0.9995, 0.0089, 0.9989], ["Ga", 0.17, 0.3317, 0.0096], ["Ga", 0.3346, 0.6621, 0.9972], ["Ga", 0.3337, 0.1666, 0.9998], ["Ga", 0.5041, 0.4997, 0.0066], ["Ga", 0.6687, 0.8341, 0.9956], ["Ga", 0.5012, 0.0043, 0.9976], ["Ga", 0.6753, 0.3354, 0.0002], ["Ga", 0.8398, 0.6702, 0.9976], ["Ga", 0.8314, 0.1655, 0.9989], ["N", 0.1727, 0.6703, 0.0129], ["N", 0.336, 0.0024, 0.0132], ["N", 0.1701, 0.1658, 0.0155], ["N", 0.3378, 0.5004, 0.015], ["N", 0.5014, 0.833, 0.0108], ["N", 0.5043, 0.3332, 0.0136], ["N", 0.6706, 0.6691, 0.012], ["N", 0.8296, 0.9984, 0.0129], ["N", 0.6682, 0.1671, 0.0137], ["N", 0.8411, 0.5051, 0.013], ["N", 0.0009, 0.8395, 0.0121], ["N", 0.0023, 0.3332, 0.0137], ["Ga", 0.1677, 0.6678, 0.0534], ["Ga", 0.3341, 0.9993, 0.0536], ["Ga", 0.1668, 0.1633, 0.0557], ["Ga", 0.3349, 0.503, 0.0561], ["Ga", 0.5009, 0.8342, 0.0523], ["Ga", 0.5005, 0.3312, 0.0547], ["Ga", 0.6704, 0.6705, 0.0539], ["Ga", 0.8323, 0.9995, 0.0533], ["Ga", 0.6661, 0.1657, 0.0539], ["Ga", 0.8347, 0.5014, 0.0536], ["Ga", 0.0006, 0.8342, 0.0531], ["Ga", 0.9968, 0.3331, 0.0549], ["N", 0.0, 0.5, 0.0677], ["N", 0.1667, 0.8333, 0.0677], ["N", 0.0, 0.0, 0.0677], ["N", 0.1667, 0.3333, 0.0677], ["N", 0.3333, 0.6667, 0.0677], ["N", 0.3333, 0.1667, 0.0677], ["N", 0.5, 0.5, 0.0677], ["N", 0.6667, 0.8333, 0.0677], ["N", 0.5, 0.0, 0.0677], ["N", 0.6667, 0.3333, 0.0677], ["N", 0.8333, 0.6667, 0.0677], ["N", 0.8333, 0.1667, 0.0677], ["Ga", 0.0, 0.5, 0.1087], ["Ga", 0.1667, 0.8333, 0.1087], ["Ga", 0.0, 0.0, 0.1087], ["Ga", 0.1667, 0.3333, 0.1087], ["Ga", 0.3333, 0.6667, 0.1087], ["Ga", 0.3333, 0.1667, 0.1087], ["Ga", 0.5, 0.5, 0.1087], ["Ga", 0.6667, 0.8333, 0.1087], ["Ga", 0.5, 0.0, 0.1087], ["Ga", 0.6667, 0.3333, 0.1087], ["Ga", 0.8333, 0.6667, 0.1087], ["Ga", 0.8333, 0.1667, 0.1087], ["N", 0.1667, 0.6667, 0.122], ["N", 0.3333, 1.0, 0.122], ["N", 0.1667, 0.1667, 0.122], ["N", 0.3333, 0.5, 0.122], ["N", 0.5, 0.8333, 0.122], ["N", 0.5, 0.3333, 0.122], ["N", 0.6667, 0.6667, 0.122], ["N", 0.8333, 1.0, 0.122], ["N", 0.6667, 0.1667, 0.122], ["N", 0.8333, 0.5, 0.122], ["N", 0.0, 0.8333, 0.122], ["N", 1.0, 0.3333, 0.122], ["Ga", 0.1667, 0.6667, 0.163], ["Ga", 0.3333, 1.0, 0.163], ["Ga", 0.1667, 0.1667, 0.163], ["Ga", 0.3333, 0.5, 0.163], ["Ga", 0.5, 0.8333, 0.163], ["Ga", 0.5, 0.3333, 0.163], ["Ga", 0.6667, 0.6667, 0.163], ["Ga", 0.8333, 1.0, 0.163], ["Ga", 0.6667, 0.1667, 0.163], ["Ga", 0.8333, 0.5, 0.163], ["Ga", 0.0, 0.8333, 0.163], ["Ga", 1.0, 0.3333, 0.163], ["N", 0.0, 0.5, 0.1764], ["N", 0.1667, 0.8333, 0.1764], ["N", 0.0, 0.0, 0.1764], ["N", 0.1667, 0.3333, 0.1764], ["N", 0.3333, 0.6667, 0.1764], ["N", 0.3333, 0.1667, 0.1764], ["N", 0.5, 0.5, 0.1764], ["N", 0.6667, 0.8333, 0.1764], ["N", 0.5, 0.0, 0.1764], ["N", 0.6667, 0.3333, 0.1764], ["N", 0.8333, 0.6667, 0.1764], ["N", 0.8333, 0.1667, 0.1764], ["Ga", 0.0, 0.5, 0.2173], ["Ga", 0.1667, 0.8333, 0.2173], ["Ga", 0.0, 0.0, 0.2173], ["Ga", 0.1667, 0.3333, 0.2173], ["Ga", 0.3333, 0.6667, 0.2173], ["Ga", 0.3333, 0.1667, 0.2173], ["Ga", 0.5, 0.5, 0.2173], ["Ga", 0.6667, 0.8333, 0.2173], ["Ga", 0.5, 0.0, 0.2173], ["Ga", 0.6667, 0.3333, 0.2173], ["Ga", 0.8333, 0.6667, 0.2173], ["Ga", 0.8333, 0.1667, 0.2173], ["N", 0.1667, 0.6667, 0.2307], ["N", 0.3333, 1.0, 0.2307], ["N", 0.1667, 0.1667, 0.2307], ["N", 0.3333, 0.5, 0.2307], ["N", 0.5, 0.8333, 0.2307], ["N", 0.5, 0.3333, 0.2307], ["N", 0.6667, 0.6667, 0.2307], ["N", 0.8333, 1.0, 0.2307], ["N", 0.6667, 0.1667, 0.2307], ["N", 0.8333, 0.5, 0.2307], ["N", 0.0, 0.8333, 0.2307], ["N", 1.0, 0.3333, 0.2307], ["H", 0.3333, 1.0, 0.252], ["H", 0.1667, 0.1667, 0.252], ["H", 0.3333, 0.5, 0.252], ["H", 0.5, 0.8333, 0.252], ["H", 0.6667, 0.6667, 0.252], ["H", 0.6667, 0.1667, 0.252], ["H", 0.8333, 0.5, 0.252], ["H", 0.0, 0.8333, 0.252], ["H", 1.0, 0.3333, 0.252], ["O", 0.0235, 0.0796, 0.9636], ["O", 0.8512, 0.3584, 0.7859], ["La", 0.1256, 0.476, 0.6566], ["O", 0.0679, 0.3999, 0.7421], ["Y", 0.4521, 0.8071, 0.6553], ["O", 0.925, 0.8698, 0.9036], ["O", 0.8401, 0.6657, 0.9591], ["O", 0.5525, 0.3822, 0.666], ["O", 0.916, 0.0233, 0.677], ["O", 0.263, 0.8615, 0.8438], ["O", 0.2564, 0.9342, 0.9014], ["La", 0.5335, 0.4459, 0.7115], ["O", 0.967, 0.7569, 0.7817], ["O", 0.336, 0.6395, 0.6252], ["Y", 0.8902, 0.5725, 0.8083], ["Y", 0.6814, 0.7734, 0.8457], ["O", 0.746, 0.6208, 0.6246], ["Y", 0.0381, 0.4636, 0.872], ["O", 0.3413, 0.2067, 0.6241], ["La", 0.9647, 0.9499, 0.8018], ["O", 0.6692, 0.2978, 0.6276], ["O", 0.103, 0.0223, 0.8465], ["La", 0.6574, 0.8793, 0.7527], ["O", 0.761, 0.5259, 0.712], ["O", 0.827, 0.0114, 0.8432], ["O", 0.2582, 0.062, 0.6746], ["La", 0.1886, 0.7965, 0.7695], ["O", 0.5378, 0.2526, 0.7401], ["O", 0.8931, 0.3838, 0.6799], ["La", 0.6713, 0.0158, 0.9309], ["O", 0.5966, 0.0563, 0.7752], ["La", 0.2734, 0.1646, 0.7573], ["Y", 0.8655, 0.5076, 0.9371], ["La", 0.2975, 0.5631, 0.7312], ["O", 0.304, 0.5419, 0.7834], ["O", 0.9462, 0.2897, 0.9019], ["Y", 0.0683, 0.3775, 0.7907], ["La", 0.8708, 0.4071, 0.7296], ["O", 0.6085, 0.6732, 0.8871], ["Y", 0.677, 0.041, 0.8176], ["O", 0.2656, 0.9695, 0.7334], ["La", 0.0658, 0.3033, 0.9425], ["O", 0.2539, 0.6983, 0.6796], ["O", 0.8885, 0.5069, 0.852], ["La", 0.3225, 0.6749, 0.8266], ["O", 0.3281, 0.1876, 0.9624], ["O", 0.5419, 0.0214, 0.6781], ["O", 0.8913, 0.1819, 0.6255], ["La", 0.0429, 0.7934, 0.8686], ["O", 0.7838, 0.1372, 0.7209], ["O", 0.1801, 0.2361, 0.9098], ["O", 0.1038, 0.6034, 0.8035], ["Y", 0.6202, 0.2722, 0.7841], ["La", 0.402, 0.4775, 0.878], ["La", 0.505, 0.2296, 0.9332], ["O", 0.4465, 0.9665, 0.6253], ["O", 0.4256, 0.2857, 0.7948], ["La", 0.132, 0.0044, 0.9323], ["O", 0.4703, 0.8456, 0.9097], ["O", 0.8373, 0.1814, 0.9612], ["O", 0.3184, 0.6059, 0.9612], ["Y", 0.7342, 0.7154, 0.9243], ["O", 0.0714, 0.336, 0.8387], ["O", 0.6814, 0.8296, 0.9571], ["La", 0.1412, 0.8234, 0.6929], ["O", 0.0238, 0.4942, 0.9613], ["Y", 0.8399, 0.8353, 0.6508], ["O", 0.0614, 0.174, 0.7758], ["La", 0.4719, 0.5022, 0.6391], ["O", 0.2071, 0.9999, 0.7913], ["O", 0.0328, 0.669, 0.733], ["O", 0.4065, 0.7987, 0.7421], ["Y", 0.4353, 0.9472, 0.8764], ["La", 0.5009, 0.0375, 0.7264], ["Y", 0.1418, 0.1527, 0.6538], ["O", 0.5316, 0.8729, 0.8431], ["O", 0.1702, 0.8457, 0.961], ["La", 0.9956, 0.1548, 0.7245], ["O", 0.0115, 0.9731, 0.6245], ["La", 0.0187, 0.1473, 0.8697], ["O", 0.1428, 0.3041, 0.6854], ["Y", 0.4909, 0.5085, 0.7861], ["O", 0.677, 0.4683, 0.9118], ["O", 0.6834, 0.3471, 0.9625], ["Y", 0.8316, 0.6909, 0.7455], ["Y", 0.4614, 0.1491, 0.6513], ["O", 0.7025, 0.5078, 0.7808], ["O", 0.9288, 0.7244, 0.6708], ["O", 0.51, 0.0283, 0.9595], ["La", 0.7886, 0.1436, 0.667], ["O", 0.034, 0.6148, 0.9046], ["O", 0.5999, 0.6468, 0.7458], ["Y", 0.8028, 0.4978, 0.6564], ["O", 0.2644, 0.585, 0.8722], ["O", 0.6471, 0.8247, 0.6289], ["La", 0.3297, 0.1096, 0.8314], ["O", 0.4771, 0.6093, 0.6771], ["O", 0.2047, 0.3505, 0.6265], ["La", 0.6652, 0.3466, 0.8684], ["O", 0.9861, 0.5295, 0.6266], ["O", 0.5886, 0.1788, 0.8301], ["O", 0.8572, 0.739, 0.8352], ["O", 0.8827, 0.9118, 0.743], ["O", 0.4866, 0.5797, 0.8314], ["O", 0.3534, 0.3909, 0.7432], ["La", 0.253, 0.7332, 0.9316], ["O", 0.5963, 0.1456, 0.8976], ["O", 0.7007, 0.8609, 0.7975], ["O", 0.4399, 0.2979, 0.8656]]}, "definitions": "The barrier for holes is the channel's valence edge less the insulator's, and that for electrons is the insulator's conduction edge less the channel's. By our own rule, the glass's valence edge passes over one filled level for every 20 anions, which in oxides usually puts it 0.2 to 0.7 eV under the highest, and with nitrogen can put it further. Its conduction edge passes over up to as many empty levels that are spread over fewer than ten atoms.", "run_times": ["r²SCAN and HSE06 on the channel's crystal (4 atoms): 11 s on 16 vCPUs (Intel Xeon).", "melt, quench and vibrations of the glass with PET-MAD, 6 runs (95 atoms): 1,026 to 1,241 s each on 4 vCPUs (AMD EPYC, Intel Xeon).", "r²SCAN relaxation of the glass in the DFT code, 6 runs (95 atoms): 117 to 526 s each on 16 vCPUs (AMD EPYC).", "levels of the glass in the DFT code, once with HSE06 and twice with dielectric-dependent PBE0, 6 runs (95 atoms): 269 to 451 s each on 16 vCPUs (AMD EPYC).", "melt and quench of the insulator on the channel with PET-MAD, 10 runs (277 atoms): 645 to 2,089 s each on 16 vCPUs (AMD EPYC, Intel Xeon).", "r²SCAN relaxation of the stack in the DFT code, 10 runs (367 atoms): 422 to 1,436 s each on 16 vCPUs (AMD EPYC, Intel Xeon)."]}